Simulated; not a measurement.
{"formula": "RbGe3As3", "space_group": "Pnma", "property": "point defect", "of": {"defect": "Sn on As's site", "site": ["As", "4c", 0.0409, 0.25, 0.8663]}, "method": {"name": "r²SCAN+rVV10 supercell at one k-point, searched from several starting structures in PBEsol, corrected for its size, and set against HSE06's band edges", "program": "VASP 6.6.1, with our DFT code for the band edges and the permittivity, and pydefect 0.10.1 for the correction", "known_error": "Twenty-four acceptors' levels were 0.26 eV from measured ones on average, and mostly too deep; formation energies were 0.5 eV off for Schottky and Frenkel pairs, nearly all in halides, and a like calculation of neutral oxygen vacancies was 0.8 eV off."}, "notes": ["Only the nearest neighbours are listed, so longer bonds may be left out."], "caution": "The crystal's structure or ground state is in some doubt; see the notes after the results.", "values": {"host_band_gap_eV": 1.22, "stable_charges": [0, -1], "transition_levels": [{"charges": "0/-1", "above_valence_band_eV": 0.06, "below_conduction_band_eV": 1.16, "kind": "shallow acceptor"}], "formation_energy_with_fermi_level_at_valence_band_top_eV": {"0": 1.22, "-1": 1.28}, "formation_energy_with_fermi_level_in_mid_gap_eV": 0.67, "growth_for_these_energies": {"favours_the_defect": "most", "chemical_potentials_from_elements_at_0_K_eV": {"Sn": -0.17, "As": -0.16}, "in_equilibrium_with": ["elemental Ge", "solid Rb₂Ge₃As₃ (structure by analogy)", "solid RbSn₃As₃ from the Materials Project"]}}, "structure": {"cell": {"a": 9.999, "b": 3.823, "c": 19.118}, "sites": [["Rb", "4c", 0.2265, 0.25, 0.0424], ["Ge", "4c", 0.0181, 0.25, 0.6336], ["Ge", "4c", 0.311, 0.25, 0.342], ["Ge", "4c", 0.4117, 0.25, 0.7446], ["As", "4c", 0.0409, 0.25, 0.8663], ["As", "4c", 0.1156, 0.25, 0.4164], ["As", "4c", 0.2406, 0.25, 0.2209]], "relaxed_in": "r²SCAN+rVV10", "starting_structure": "a calculated one from the Materials Project"}, "ground_state": {"method": "r²SCAN+rVV10", "program": "our DFT code", "energy_above_hull_meV_per_atom": 0, "magnetic_order": "none"}, "notes_on_the_results": {"notes": ["Charges from +1 to −1 were calculated, in a supercell of 84 atoms whose images lie 10.0 Å apart. There, at one mean-value k-point, away from Γ, VASP relaxed ten defect structures with PBEsol, and then, with r²SCAN+rVV10, the best at each charge that the defect held. A relaxation stops, often at its first step in the second functional, once it is predicted to gain under 4 meV more in the first or 8 meV in the second, and that gain is counted. One that runs out of steps may have up to 50 meV left. The size correction (after Kumagai and Oba) uses a static permittivity of 9.3 to 14.5 by axis. Of three sites it is on the one that is lowest at a charge of −1, by 0.15 and 0.36 eV in PBEsol. Its other charges were started only there, and on another site its levels may differ.", "Aligned by the mean electrostatic potential, HSE06's valence-band top lies 0.09 eV below r²SCAN+rVV10's, and its conduction-band bottom 0.19 eV above r²SCAN+rVV10's, whose gap is 0.94 eV with the supercell's settings. Unless it is said below, a deep level stays put while those edges move, so its depth changes by that edge's shift.", "The level (0/−1) is shallow: no deeper state of its hole was found by a search that began in PBEsol, and a hydrogen-like model with a calculated band mass of 0.65 free-electron masses binds it by roughly 0.06 eV.", "At a charge of −1, it has 3 Ge at 2.61 to 2.65 Å, where As had 3 Ge at 2.47 Å, and lies 0.3 Å off the site.", "The remaining notes are on the crystal's structure and ground state.", "At its size, the gap in r²SCAN+rVV10 is typically 20 to 40% too narrow, by our tests, and can be under half the real one."]}, "run_times": {"this_property": ["Our DFT code, r²SCAN single point (28 atoms, 12 k-points): 31 s on 4 vCPUs (Intel Xeon Platinum 8488C).", "Our DFT code, r²SCAN single point (28 atoms, 72 k-points): 12 s on 16 vCPUs (AMD EPYC).", "Our DFT code, r²SCAN single point with band energies, 2 runs (28 atoms): 16 s (32 k-points, bands at 4 k-points) and 25 s (12 k-points, bands at 46 k-points) on 16 vCPUs (AMD EPYC).", "Our DFT code, r²SCAN single point with band energies, 2 runs (28 atoms, 12 k-points): 27 s (bands at 15 k-points) and 34 s (bands at 7 k-points) on 4 vCPUs (Intel Xeon 6975P-C).", "Our DFT code, HSE06 single point with band energies (28 atoms, 18 k-points, bands at 4 k-points): 6.1 min on 32 vCPUs (AMD EPYC).", "Our DFT code, r²SCAN DFPT Γ-point phonons, permittivity and Born charges with their ground state (28 atoms, 32 k-points, 216-point k-mesh for the density and further k-points of its own for the field's response): 5.0 min on 32 vCPUs (AMD EPYC).", "pydefect, finite-size charge corrections, 9 runs: 2 to 3 s each on 4 vCPUs (AMD EPYC), summing to 25 s.", "Its runs, timed or not, include those on the perfect crystal, and any on an element, but not those behind its hull of competing phases."]}}